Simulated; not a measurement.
{"formula": "TaSi2", "space_group": "P6_222", "property": "dilute substitutional solute", "of": {"solute": "Cr"}, "method": {"name": "r²SCAN supercell, relaxed in a fixed cell and corrected for its strain", "program": "dft", "known_error": "In pure non-magnetic metals, plain r²SCAN missed 22 measured heats of solution by 0.13 eV on average and up to 0.5, 32 changes of volume by 0.6 Å³ and up to 3.8, with transition metals' the worst, and 18 bindings with a vacancy by 0.07 eV and up to 0.2, and all three heats at saturation were 0.3 to 0.7 eV too high; no compound was checked."}, "notes": ["One atom of Cr took the place of one of Ta or Si in a supercell of 72 atoms that repeats every 9.6 Å, and the atoms were relaxed in the fixed cell. Each of two unlike sites was calculated.", "No site between the atoms was calculated. Each relaxation kept its starting symmetry, so a lower form with less would have been missed. Zero-point motion and the entropy of vibrations are left out.", "The values leave out spin–orbit coupling."], "caution": "Some of these results are doubtful; see the notes after them.", "values": {"replaces": "Ta", "heat_of_solution_from_its_element_eV": -0.06, "chemical_potential_of_the_replaced_atom_for_that_heat_from_its_element_eV": -1.38, "heat_of_solution_at_saturation_eV": 0.74, "change_of_volume_Å3_per_solute_atom": -5.8, "solute_moment_μB": 1.5}, "structure": {"cell": {"a": 4.78, "c": 6.555}, "sites": [["Ta", "3c", 0.5, 0, 0], ["Si", "6i", 0.1583, 0.3166, 0]], "relaxed_in": "r²SCAN", "starting_structure": "a calculated one from the Materials Project"}, "ground_state": {"method": "r²SCAN", "program": "dft", "energy_above_hull_meV_per_atom": 0, "magnetic_order": "none"}, "notes_on_the_results": {"notes": ["Its heat of solution on Ta is −0.06 eV, counted from antiferromagnetic bcc Cr (space group Im-3m), so dissolving it gives off heat. That is for the growth of the host that favours the solute most, with a chemical potential, counted from the element at 0 K, of −1.38 eV for Ta, in equilibrium with elemental Si. It would be 1.38 eV on Si, in the growth that favours each. So those differences aren't site preferences. In a growth in which the host is poorest in Ta, the Cr prefers the site of Ta to that of Si by 1.66 eV. In a growth in which the host is poorest in Si, the Cr prefers the site of Ta to that of Si by 1.00 eV. At saturation the heat on Ta is 0.74 eV, with chemical potentials, counted from the elements at 0 K, of −0.36 eV for Cr and −0.94 eV for Ta, in equilibrium with solid CrSi₂ from the Materials Project. The higher that is, the less dissolves. r²SCAN puts the magnetic metal Cr too low in energy beside many of its compounds, so a heat that is counted from it may be some tenths of an eV too high, above all where the solute loses its moment.", "Relaxing moves the nearest atoms: 10 Si by 0.04 Å inwards on average. By the cell's stress and the host's bulk modulus, each atom of Cr would shrink the crystal by 5.8 Å³, or 40% of a mean atom's volume. For the fixed cell's strain, 0.01 eV has been taken off its energy there. The Cr has a moment of 1.54 μB. A real solute's may fluctuate or be screened, which this calculation can't show, and its size and heat depend on it. The cell has a net moment of 1.49 μB, along the solute's."]}, "run_times": {"this_property": ["Choice of a supercell: 3 s on 16 vCPUs (AMD EPYC).", "r²SCAN single point, 3 runs (9 atoms, 1,440 k-points): 17 to 19 s each on 4 vCPUs (AMD EPYC), summing to 53 s.", "r²SCAN single point, 4 runs (72 atoms, spin-polarised): from 73 s (18 k-points) to 8.8 min (180 k-points) on 16 vCPUs (AMD EPYC), summing to 17 min.", "r²SCAN relaxation in a fixed cell, 6 runs (72 atoms, 18 k-points): from 42 s (4 steps) to 1.9 min (spin-polarised, 5 steps) on 16 vCPUs (AMD EPYC), summing to 7.2 min.", "Together these used 6.6 vCPU-hours.", "Its runs, timed or not, include those on the perfect crystal, but not any shared ones behind its elements' energies and its competing phases."]}}